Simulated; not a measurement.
{"formula": "InNbS2", "space_group": "P-6m2", "property": "orbital make-up of the electronic states", "method": {"name": "r²SCAN, with Löwdin's projections of the states", "program": "our DFT code", "known_error": "In our tests on 61 crystals, our DFT code and VASP agreed within 0.05 eV on a centre and 1 point on a share nine times in ten, but another choice of orbitals often changes a share by 10 to 60% of itself, and typically moves a centre by 0.1 eV, or by 0.3 for an early metal's d and 0.7 for a metal's p."}, "notes": ["Our DFT code projects the states on free atoms' orbitals, made orthogonal by Löwdin's method, and our own script averages over energy, so counts and shares are approximate.", "A shell's centre is the mean energy of the middle 80% of its filled states, over all its element's atoms, and its marks are the means around their 10% and 90% points. Its count includes its share of the bonds, so a formally empty shell has one too.", "Energies are from the Fermi level, and states are counted down to −17 eV. A shell may have gaps between its marks, so its centre is a mean and needn't be a level. Weight in a distant band can pull a mark far out, and the centre too.", "Densities of states are of both spins, and are converged to about 5%, except beside narrow peaks and in dips. Those at the Fermi level are averaged over about 0.1 eV, so beside a steep edge they take in its tail.", "The rest of the states lies in shells that aren't named, such as most elements' outer s, or in no orbital, as between the atoms. Most metals' empty p shells aren't projected on, so their neighbours' counts and shares take in part of that weight.", "These states are calculated without spin–orbit coupling, which would split In 5p."], "structure": {"cell": {"a": 3.324, "c": 8.716}, "sites": [["In", "1a", 0, 0, 0], ["Nb", "1d", "1/3", "2/3", 0.5], ["S", "2g", 0, 0, 0.3212]], "relaxed_in": "r²SCAN", "starting_structure": "a calculated one from the Materials Project"}, "values": {"filled_shells": {"In 5s": {"electrons_per_atom": 1.3, "centre_eV": -4.85, "lower_mark_eV": -7.8, "upper_mark_eV": -1.0}, "In 5p": {"electrons_per_atom": 1.6, "centre_eV": null, "lower_mark_eV": null, "upper_mark_eV": -0.8}, "Nb 4d": {"electrons_per_atom": 4.2, "centre_eV": null, "lower_mark_eV": null, "upper_mark_eV": -0.4}, "S 3p": {"electrons_per_atom": 4.4, "centre_eV": -3.84, "lower_mark_eV": -5.8, "upper_mark_eV": -1.9}}, "states_at_the_fermi_level_per_eV_per_atom": 0.38, "mean_states_per_eV_per_atom_in_ranges_from_the_fermi_level": {"−1.5 to 0 eV": 0.38, "−0.3 to 0 eV": 0.35, "0 to 0.3 eV": 0.31, "0 to 1.5 eV": 0.18}, "shares_at_the_fermi_level_percent": {"Nb 4d": 47, "S 3p": 21, "In 5s": 17, "In 5p": 10, "the rest": 6}, "states_at_the_fermi_level_per_eV_per_atom_of_its_element": {"In 5s": 0.25, "In 5p": 0.15, "Nb 4d": 0.7, "S 3p": 0.16}}, "ground_state": {"method": "r²SCAN", "program": "our DFT code", "energy_above_hull_meV_per_atom": 0, "magnetic_order": "none"}, "notes_on_the_results": {"notes": ["Part of In 5p lies far down, among the s bands, which pull its lower mark down to −10.2 eV, and can pull its centre too, which comes out at −3.63 eV, so neither is given as a value.", "Part of Nb 4d lies far down, among the s bands, which pull its lower mark down to −9.1 eV, and can pull its centre too, which comes out at −3.10 eV, so neither is given as a value.", "Within 1.5 eV of the Fermi level the density of states, per eV and atom and averaged over about 0.1 eV, is highest (0.87) at −0.65 eV. It stays above half of that from −0.83 to −0.38 eV. Within 1.5 eV of the Fermi level it is lowest (0.11) at +1.15 eV."]}, "run_times": {"this_property": ["Our DFT code, r²SCAN single point with density of states (4 atoms, 576 k-points, 4,232-point k-mesh for the density of states): 13 s on 4 vCPUs (AMD EPYC)."]}}